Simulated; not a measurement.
{"formula": "LaCo2Zn2", "space_group": "C2/m", "property": "electric field gradients and quadrupole couplings", "method": {"name": "r²SCAN", "program": "dft", "known_error": "In our tests on 74 crystals, none a known magnet or with a U, 83 quadrupole couplings lay typically 10% from the measured ones, but small ones can be far off, and in four salts with nearly degenerate d orbitals Fe's Mössbauer splittings were mostly 1.6 to 3 times too large."}, "notes": ["The gradients are for atoms at rest. Vzz is the tensor's principal value of largest size. A coupling is the size of eQVzz/h, for the isotope's tabulated quadrupole moment Q (Stone, IAEA, INDC(NDS)-0833, 2021).", "The gradients are those of the magnetic state, whose order, uneven filling of the orbitals or slight distortion can give a site a gradient or an asymmetry that the structure's symmetry forbids. Where it makes a site's atoms differ, the largest is given. An NQR line leaves out the hyperfine field of that order, which would split it.", "The remaining notes are on the crystal's structure and ground state.", "r²SCAN puts the magnetic metals Cr, Fe and Co too low in energy beside many of their compounds, so one that has been made can seem unstable, most of all where that element is among its competing phases.", "r²SCAN can give a metal moments that are too large, or that the real one lacks, and can choose the wrong order."], "caution": "Some of these results are doubtful; see the notes after them.", "values": {"sites": {"La": {"Vzz_1e21_V_per_m2": -8.54, "asymmetry": 0.9, "isotope": "139La", "quadrupole_coupling_size_MHz": 42.6, "highest_NQR_line_MHz": 8.33}, "Co": {"Vzz_1e21_V_per_m2": -4.94, "asymmetry": 0.36, "Vzz_axis": "along c", "isotope": "59Co", "quadrupole_coupling_size_MHz": 50.2, "highest_NQR_line_MHz": 10.6}, "Zn": {"Vzz_1e21_V_per_m2": -7.03, "asymmetry": 0.69, "isotope": "67Zn", "quadrupole_coupling_size_MHz": 20.7, "highest_NQR_line_MHz": 5.78}}}, "structure": {"cell": {"a": 10.088, "b": 3.981, "c": 4.737, "beta": 104.99}, "sites": [["La", "2a", 0, 0, 0], ["Co", "4i", 0.261, 0, 0.8951], ["Zn", "4i", 0.3292, 0, 0.4316]], "relaxed_in": "r²SCAN", "starting_structure": "a calculated one from the Alexandria database"}, "ground_state": {"method": "r²SCAN", "program": "dft", "energy_above_hull_meV_per_atom": 157, "magnetic_order": "antiferromagnetic"}, "notes_on_the_results": {"notes": ["By Löwdin's projections, Co's d orbitals hold 7.95 electrons, and dxy + dx²−y² − (dxz + dyz)/2 − dz² is −0.09, with z along the axis of Vzz. These counts move charge from anions to cations, so they compare only between sites with like neighbours, and to about 0.03 electron. A positive imbalance makes Vzz more positive, but uneven p orbitals, which aren't counted, often outweigh it.", "At La and Zn, a coarser mesh of k-points may change the gradient by up to a quarter, or by 0.04 × 10²¹ V/m² where it is small.", "Where the asymmetry is near 1, Vzz's sign and axis say little."]}, "run_times": {"this_property": ["r²SCAN single point with electric field gradients, 2 runs (10 atoms, spin-polarised): 1.7 min (1,056 k-points) and 3.1 min (2,244 k-points) on 16 vCPUs (AMD EPYC).", "r²SCAN single point (10 atoms, 512 k-points, spin-polarised): 63 s on 16 vCPUs (Intel Xeon).", "Together these used 93 vCPU-minutes."]}}